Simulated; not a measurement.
{"formula": "BaZn2P2", "space_group": "I4/mmm", "property": "electric field gradients and quadrupole couplings", "method": {"name": "r²SCAN", "program": "dft", "known_error": "In our tests on 74 crystals, 83 quadrupole couplings of various elements lay typically 10% from the measured ones, and within 25% four times in five, though small ones can be far off."}, "notes": ["The gradients are for atoms at rest. Vzz is the tensor's principal value of largest size. A coupling is the size of eQVzz/h, for the isotope's tabulated quadrupole moment Q (Stone, IAEA, INDC(NDS)-0833, 2021).", "The remaining notes are on the crystal's structure and ground state.", "A real form can lie above another if it is made at high pressure or temperature. DFT can also misrank two forms, as r²SCAN puts rutile above anatase, and hcp Co above bcc."], "caution": "The crystal's structure or ground state is in some doubt; see the notes after the results.", "structure": {"cell": {"a": 4.002, "c": 13.28}, "sites": [["Ba", "2a", 0, 0, 0], ["Zn", "4d", 0, 0.5, 0.25], ["P", "4e", 0, 0, 0.3585]], "relaxed_in": "r²SCAN", "starting_structure": "a measured one from the Crystallography Open Database"}, "values": {"sites": {"Ba": {"Vzz_1e21_V_per_m2": -1.75, "asymmetry": 0.0, "isotope": "137Ba", "quadrupole_coupling_size_MHz": 9.97, "highest_NQR_line_MHz": 4.99}, "Zn": {"Vzz_1e21_V_per_m2": -0.31, "asymmetry": 0.0, "Vzz_axis": "along c", "isotope": "67Zn", "quadrupole_coupling_size_MHz": 0.919, "highest_NQR_line_MHz": 0.276}, "P": {"Vzz_1e21_V_per_m2": -0.53, "asymmetry": 0.0}}}, "ground_state": {"method": "r²SCAN", "program": "dft", "energy_above_hull_meV_per_atom": 25, "magnetic_order": "none"}, "notes_on_the_results": {"notes": ["The remaining notes are on the crystal's structure and ground state.", "The crystal lies 25 meV per atom above another structure of this formula, one built by analogy with a form of BaZn₂As₂, in space group Pnma.", "In r²SCAN, a gap as narrow as this crystal's is often half the real one, or less."]}, "run_times": {"this_property": ["r²SCAN single point with electric field gradients (5 atoms, 400 k-points): 4 s on 4 vCPUs (AMD EPYC)."]}}